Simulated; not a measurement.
{"formula": "Yb4Mn2Sn5", "space_group": "C2/m", "property": "plasma frequency and Fermi velocity", "method": {"name": "r²SCAN", "program": "The DFT code and BoltzTraP2 26.3.1", "known_error": "In our tests on 28 metals, its plasma frequencies missed the measured ones by 13% in the median and were mostly too high, most of all in the magnets Fe and FeSn, at 1.7 and 2.6 times the measured."}, "notes": ["BoltzTraP2 interpolated the bands from 574 irreducible k-points. The sums over the Fermi surface are at 300 K, without spin–orbit coupling. The plasma frequency is Drude's, unscreened. All electrons are taken to have one mean free path λ, which isn't calculated. Correlations that make electrons heavier are left out.", "These are the figures of the magnetic order that is given, and can change much with that order.", "The remaining notes are on the crystal's structure and ground state.", "r²SCAN binds trivalent Yb too weakly, by about 0.6 eV for each Yb atom beyond its usual error, and divalent YbCl₂ by 0.4, in our tests against measurement. It also puts Yb's filled 4f levels too high, which narrows the gap of a compound of divalent Yb or closes it.", "r²SCAN can give a metal moments that are too large, or that the real one lacks, and can choose the wrong order."], "caution": "The crystal's structure or ground state is in some doubt; see the notes after the results.", "structure": {"cell": {"a": 16.74, "b": 4.538, "c": 7.612, "beta": 105.87}, "sites": [["Yb", "4i", 0.352, 0, 0.0677], ["Yb", "4i", 0.423, 0, 0.6432], ["Mn", "4i", 0.2245, 0, 0.6064], ["Sn", "2a", 0, 0, 0], ["Sn", "4i", 0.0685, 0, 0.6577], ["Sn", "4i", 0.1941, 0, 0.2317]], "relaxed_in": "r²SCAN", "starting_structure": "a calculated one from the Materials Project"}, "values": {"plasma_frequency_eV": 1.61, "rms_fermi_velocity_1e5_m_per_s": 1.93, "resistivity_times_mean_free_path_1e-16_ohm_m2": 40.3, "lowest_plasma_frequency_eV": 1.05, "highest_plasma_frequency_eV": 2.03, "resistivity_times_mean_free_path_along_best_axis_1e-16_ohm_m2": 27.7, "resistivity_times_mean_free_path_along_worst_axis_1e-16_ohm_m2": 81.7}, "ground_state": {"method": "r²SCAN", "program": "dft", "energy_above_hull_meV_per_atom": 0, "magnetic_order": "antiferromagnetic"}, "notes_on_the_results": {"notes": ["The plasma frequency is 2.03 eV at 8° from c, 1.59 along b and 1.05 at 8° from the normal to the bc plane, with a root mean square of 1.61. On their own k-mesh, these sums have 0.67 states per eV and atom at the Fermi level.", "The resistivity times λ is 27.7 × 10⁻¹⁶ Ω m² at 5° from the normal to the ab plane, 38.2 along b and 81.7 at 5° from a, with a harmonic mean of 40.3.", "The remaining notes are on the crystal's structure and ground state.", "Spin–orbit coupling takes the ground state's density of states at the Fermi level from 0.72 to 2.74 per eV per atom. So large a change may come from a sharp peak, and is then unreliable."]}, "run_times": {"this_property": ["r²SCAN single point with band energies, 6 runs (11 atoms, 405 k-points, spin-polarised): from 65 s (bands at 86 k-points) to 2.5 min (bands at 320 k-points) on 16 vCPUs (AMD EPYC), summing to 11 min.", "BoltzTraP2, band interpolation and Boltzmann transport, 3 runs (11 atoms, 62 bands): from 9 s (86 irreducible k-points) to 14 s (574 irreducible k-points) on 4 vCPUs (AMD EPYC), summing to 32 s.", "Together these used 2.9 vCPU-hours."]}}